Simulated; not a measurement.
{"formula": "YHf2N3", "space_group": "P-3m1", "property": "surface energy and work function", "of": {"face": "(1 0 -1 1)", "terminations": ["Y, with N at 0.39 Å beneath it as cut", "N, with Hf at 0.49 Å, N at 0.95 Å and Hf at 1.40 Å beneath it as cut"]}, "method": {"name": "r²SCAN on a slab", "program": "dft", "known_error": "In our r²SCAN tests, work functions were 0.2 eV too low on average and up to 0.7 (37 faces of 16 crystals), and five elements' mean surface energies within 21% of measurement; compounds' are untested."}, "notes": ["The surface stress is rough: in our test on one face of a metal, it went from 0.8 to 1.9 N/m with the mesh and the thickness.", "The cut breaks 21.5 Hf–Hf (3.23 to 3.26 Å), 14.3 Hf–N (2.24 to 2.29 Å), 10.7 Y–Hf (3.32 Å), 10.7 Y–N (2.42 Å) and 7.2 Y–Y (3.26 Å) bonds per nm², for the two new faces together.", "The slab's two sides differ, so its energy and stress are their means, and any pair of numbers is in the order of the terminations.", "The slab is bare and stoichiometric. A learned potential (PET-OMat) chose its cut and starting positions, from which r²SCAN relaxed it, with its middle held. A reconstruction may have been missed, and no other thickness was tried.", "The values leave out spin–orbit coupling."], "values": {"mean_surface_energy_J_per_m2": 1.96, "work_function_eV": [2.85, 3.26], "mean_tensile_surface_stress_averaged_over_directions_N_per_m": 1.4, "outer_atoms_move_out_from_slab_middle_A": [{"Y": 0.07}, {"N": -0.18}]}, "structure": {"cell": {"a": 3.262, "c": 8.09}, "sites": [["Y", "1a", 0, 0, 0], ["Hf", "2d", "1/3", "2/3", 0.3379], ["N", "1b", 0, 0, 0.5], ["N", "2d", "1/3", "2/3", 0.8121]], "relaxed_in": "r²SCAN", "starting_structure": "a calculated one from the Open Quantum Materials Database", "slab": {"atoms": 30, "thickness_A": 13.3, "surface_cell": {"a": 3.26, "b": 8.72, "gamma": 79.2}}}, "ground_state": {"method": "r²SCAN", "program": "dft", "energy_above_hull_meV_per_atom": 16, "magnetic_order": "none"}, "notes_on_the_results": {"notes": ["Another cut of this face gives 1.99 J/m²."]}, "run_times": {"this_property": ["The learned potential PET-OMat, first guess at the structure, which DFT may not use (6 atoms): 8 s on 4 vCPUs (Intel Xeon).", "The learned potential PET-OMat, screening and relaxations of candidate slabs, 3 runs (at most 112 atoms): from 27 s (1 face) to 2.4 min (14 faces) on 16 vCPUs (AMD EPYC), summing to 3.5 min.", "r²SCAN relaxation in a fixed cell, 3 runs (cell with vacuum): from 33 s (24 atoms, 84 k-points, 5 steps) to 3.1 min (30 atoms, 48 k-points, 6 steps) on 16 vCPUs, summing to 5.3 min.", "r²SCAN single point, 2 runs (cell with vacuum): 43 s (30 atoms, 102 k-points) and 2.1 min (60 atoms, 63 k-points) on 16 vCPUs (Intel Xeon).", "r²SCAN single point, 4 runs: from 59 s (12 atoms, 1,530 k-points) to 1.8 min (12 atoms, 1,575 k-points) on 4 vCPUs (Intel Xeon), summing to 6.2 min.", "r²SCAN relaxation in a fixed cell (30 atoms, 60 k-points, cell with vacuum, 8 steps): 2.3 min on 16 vCPUs (AMD EPYC).", "r²SCAN single point (30 atoms, 119 k-points, cell with vacuum): 1.9 min on 16 vCPUs (AMD EPYC).", "r²SCAN single point (6 atoms, 2,975 k-points): 79 s on 4 vCPUs (AMD EPYC).", "Together these used 4.7 vCPU-hours.", "These runs were for 4 cuts of its faces together."]}}